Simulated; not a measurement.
{"material": "amorphous Ge₃₈Se₆₂", "family": "infrared chalcogenide glasses", "design": {"base": "Se", "second": "Ge", "second_percent": 38, "third": null, "third_percent": 0, "fourth": null, "fourth_percent": 0}, "nominal_atomic_percent": {"Ge": 38.0, "Se": 62.0}, "method": "One cell of this glass, which learned potentials quenched from the melt and DFT then relaxed. One cell's values scatter about the glass's. The melts were cooled under a load, which was chosen to bring six trial glasses near their measured densities. So fast a quench leaves more disorder than a real glass has, and the composition may really crystallise or unmix. VASP then calculated the cells in r²SCAN+rVV10 at one k-point, without spin. A cell counts as relaxed if no force is over 0.15 eV/Å. A learned potential proposes how the ions follow a strain or a field, and directions in which it slides are pinned. That can leave one cell's modulus a fifth too high. The moduli are Voigt's averages, an upper bound. Neighbours are counted within 0.4 Å of the sum of their covalent radii but not across four-membered rings, and their means are over the atoms. The mean bond length averages each kind of bond's median. The formation energy is from the elements' crystals and molecules, whose runs had their own cutoff and k-meshes, with no correction. The electrons' responses are plain r²SCAN's. The spectrum is of independent electrons on a finer mesh, with the empty bands raised by HSE06's shift. Tauc's line is fitted where α is 100,000 to 400,000 per cm. The index is at 1550 nm, from that spectrum alone. The index leaves out the defects' absorption, below the Tauc gap or under 0.25 eV in r²SCAN. A nearly gapless cell's index can be a fifth from the others'.", "check_against_measurements": {"summary": "Against measurements on chalcogenide films and glasses, this method's mean error, and its root-mean-square error in a change, were: density 3% low and 4% (32 cases, and 1 with no value); Young's modulus 14% low and 20% (32 cases); index 7% high and 11% (18 cases); dielectric constant κ 4% high and 24% (8 cases, and 2 with no value); Tauc gap 22% low and 29% (27 cases). Over amorphous materials of all sorts, they were 1% high and 2% for 50 bond lengths, and 1% high and 13% for 53 coordination numbers. Between like materials the Tauc gap did no better than predicting no change. There were too few cases to judge dielectric constant κ. No formation energy or thermal conductivity was compared.", "properties": {"density": {"bar": "met", "least_change_taken_as_resolved": "10%"}, "Young's modulus": {"bar": "missed, with an error in a change of 20%, against a bar of 13% and 44% for predicting no change", "least_change_taken_as_resolved": "22%"}, "refractive index": {"bar": "missed, with an error in a change of 11%, against a bar of 3.5% and 22% for predicting no change", "least_change_taken_as_resolved": "13%"}, "mean bond length": {"bar": "missed, with an error in a change of 2.7% among films, against a bar of 2% and 22% for predicting no change", "least_change_taken_as_resolved": "4%"}, "mean coordination number": {"bar": "missed, with an error in a change of 13% (15% among films), against a bar of 10% and 69% for predicting no change", "least_change_taken_as_resolved": "17%"}}, "failed": {"Tauc gap, between like materials": "an error in a change of 29%, against a bar of 9% and 24% for predicting no change"}}, "atoms_in_the_cell": {"Ge": 38, "Se": 62}, "density_g_per_cm3": 4.433, "youngs_modulus_gpa": 20.893, "mean_coordination": 2.7, "mean_bond_length_angstrom": 2.398, "formation_energy_ev_per_atom": -0.182, "static_dielectric_constant": 11.71, "refractive_index": 2.76, "tauc_gap_ev": 1.3, "bulk_modulus_gpa": 16.207, "shear_modulus_gpa": 8.128, "electronic_dielectric_constant": 7.335, "hse06_gap_between_levels_at_gamma_ev": 1.274, "failures": [], "structure_from_the_learned_potential": {"cubic_cell_side_angstrom": 14.122, "positions_angstrom": {"Ge": [[8.503, 1.943, 11.005], [12.756, 4.8, 2.359], [1.693, 9.643, 8.578], [4.712, 0.513, 14.081], [3.483, 7.781, 9.417], [11.961, 10.736, 7.415], [9.28, 10.819, 4.976], [0.351, 7.853, 1.762], [13.362, 3.498, 7.748], [12.928, 2.246, 0.672], [6.304, 6.924, 6.868], [7.274, 8.267, 10.137], [1.673, 5.418, 7.488], [10.392, 13.756, 6.381], [13.937, 14.062, 7.679], [3.109, 12.408, 8.198], [11.608, 13.758, 2.338], [6.905, 11.898, 2.362], [7.389, 6.434, 0.783], [6.728, 13.341, 6.035], [11.077, 8.506, 10.193], [8.152, 2.539, 5.433], [2.055, 7.056, 12.542], [9.23, 4.62, 2.605], [7.84, 13.616, 12.598], [13.737, 11.232, 1.704], [6.744, 8.788, 5.097], [5.529, 4.4, 2.509], [4.937, 0.526, 3.515], [10.14, 5.74, 7.06], [5.053, 0.908, 10.098], [7.267, 10.087, 13.619], [9.537, 5.443, 9.675], [2.309, 3.828, 0.401], [3.964, 4.063, 11.189], [1.771, 0.355, 1.612], [13.285, 9.394, 12.879], [4.189, 6.936, 5.393]], "Se": [[5.431, 13.413, 12.087], [3.135, 10.59, 6.758], [5.391, 13.237, 8.53], [7.475, 10.676, 6.538], [3.169, 12.932, 0.584], [13.929, 5.47, 8.967], [7.898, 4.677, 6.371], [13.117, 2.552, 3.024], [10.987, 5.959, 3.394], [11.606, 10.29, 5.116], [0.529, 5.931, 3.111], [5.114, 6.073, 0.592], [1.14, 3.459, 6.268], [3.733, 5.384, 8.73], [1.615, 4.684, 12.19], [12.513, 4.467, 0.006], [8.386, 9.378, 3.352], [1.912, 7.386, 6.194], [4.669, 8.78, 3.917], [11.688, 0.425, 14.103], [9.161, 8.833, 8.852], [2.379, 7.942, 0.565], [12.464, 7.988, 0.503], [9.203, 2.333, 3.306], [4.528, 2.855, 13.759], [0.477, 11.23, 13.618], [7.359, 6.004, 10.793], [5.797, 1.804, 5.364], [8.666, 8.212, 13.979], [13.759, 11.839, 8.508], [8.939, 13.771, 10.539], [2.969, 1.887, 10.31], [0.638, 9.708, 3.208], [8.946, 4.71, 0.254], [3.785, 4.96, 4.14], [0.399, 8.177, 11.256], [4.185, 7.58, 11.712], [9.164, 13.136, 4.344], [8.756, 11.976, 14.035], [13.296, 1.601, 9.244], [10.125, 12.114, 8.067], [2.891, 1.733, 3.191], [12.484, 8.582, 8.273], [12.581, 0.192, 5.697], [7.424, 6.076, 3.239], [6.608, 10.222, 11.371], [8.887, 1.187, 7.307], [0.997, 1.69, 13.863], [11.405, 11.32, 1.73], [11.407, 10.287, 11.725], [6.448, 0.517, 1.647], [10.312, 3.318, 10.646], [2.101, 0.176, 7.088], [2.501, 11.473, 10.237], [6.582, 2.683, 9.788], [0.162, 13.29, 2.878], [8.046, 1.721, 13.345], [11.369, 3.654, 6.551], [5.557, 8.786, 8.493], [4.941, 12.416, 4.265], [11.168, 6.422, 11.198], [5.446, 10.507, 0.891]]}}, "structure_relaxed_by_dft": {"cubic_cell_side_angstrom": 14.208, "positions_angstrom": {"Ge": [[8.481, 2.122, 11.166], [12.894, 4.444, 2.173], [1.803, 9.909, 8.643], [4.502, 0.511, 0.016], [3.465, 7.626, 9.353], [11.995, 11.074, 7.589], [9.483, 10.942, 5.005], [0.389, 7.569, 1.632], [13.201, 3.716, 7.721], [13.109, 1.863, 0.348], [6.36, 7.022, 6.722], [7.332, 8.326, 10.466], [1.625, 5.414, 7.35], [10.44, 14.019, 6.332], [14.013, 0.128, 7.697], [3.215, 12.642, 8.181], [11.919, 13.53, 2.566], [6.735, 12.162, 2.523], [7.567, 6.573, 0.775], [6.935, 13.895, 6.113], [11.223, 8.693, 10.401], [8.278, 3.007, 5.149], [2.059, 7.052, 12.522], [9.466, 4.507, 2.391], [7.841, 13.832, 12.725], [13.766, 10.935, 2.027], [7.095, 8.824, 5.136], [5.694, 4.378, 2.337], [4.768, 0.544, 3.544], [9.959, 6.18, 7.485], [5.065, 0.954, 10.241], [7.256, 10.269, 13.815], [9.675, 5.65, 10.021], [1.954, 3.52, 0.186], [3.776, 4.037, 11.266], [1.313, 0.212, 1.663], [13.472, 9.388, 13.038], [4.306, 6.866, 5.273]], "Se": [[5.44, 13.563, 12.226], [3.243, 10.765, 6.792], [5.484, 13.525, 8.518], [7.68, 10.681, 6.547], [3.018, 13.019, 0.541], [13.982, 5.71, 8.818], [7.568, 5.173, 7.41], [13.465, 2.203, 2.722], [11.278, 5.697, 3.328], [11.869, 10.767, 5.254], [0.692, 5.525, 2.737], [5.295, 6.225, 0.599], [0.769, 3.576, 6.095], [3.651, 5.185, 8.62], [1.411, 4.755, 12.153], [12.335, 4.09, 14.096], [8.849, 9.204, 3.54], [2.091, 7.402, 6.091], [5.005, 8.747, 3.956], [11.912, 14.089, 0.113], [9.188, 9.063, 9.22], [2.432, 7.891, 0.483], [12.633, 7.727, 0.312], [9.346, 2.24, 2.982], [4.394, 2.842, 13.803], [0.492, 11.123, 14.051], [7.561, 6.121, 11.25], [5.882, 1.838, 5.269], [8.767, 8.486, 0.017], [13.851, 12.13, 8.622], [8.893, 14.046, 10.633], [2.918, 1.792, 10.398], [0.441, 9.174, 3.339], [9.21, 4.989, 0.077], [4.033, 4.828, 4.166], [0.577, 8.468, 11.277], [4.218, 7.299, 11.639], [9.244, 13.266, 4.319], [8.795, 12.139, 14.062], [13.361, 1.821, 9.24], [10.148, 12.473, 8.122], [2.77, 1.65, 3.136], [12.413, 8.849, 8.326], [12.649, 0.483, 5.728], [7.666, 5.928, 3.217], [6.341, 10.165, 11.623], [8.804, 1.37, 7.095], [0.863, 1.582, 13.243], [11.42, 11.097, 1.904], [11.636, 10.434, 11.937], [6.323, 0.466, 1.653], [10.354, 3.427, 10.752], [2.113, 0.294, 7.088], [2.661, 11.676, 10.245], [6.524, 2.821, 9.986], [0.258, 12.73, 3.362], [8.124, 1.83, 13.514], [11.041, 3.958, 6.843], [5.725, 8.565, 8.589], [4.828, 12.515, 4.221], [11.447, 6.59, 11.383], [5.431, 10.706, 0.986]]}}, "run_times": ["melt and quench on a learned NEP in LAMMPS, and an anneal on PET-MAD-S 1.6, 6 runs (100 atoms): 821 to 847 s each on 4 vCPUs (AMD EPYC).", "r²SCAN+rVV10 relaxation in VASP, 6 runs (100 atoms): 348 to 2,432 s each on 16 vCPUs (AMD EPYC, Intel Xeon).", "r²SCAN response to a field in VASP, 4 runs (100 atoms): 1,150 to 2,732 s each on 16 vCPUs (AMD EPYC, Intel Xeon).", "r²SCAN+rVV10 force constants in VASP, 4 runs (100 atoms): 336 to 607 s each on 16 vCPUs (AMD EPYC).", "r²SCAN+rVV10 elastic constants in VASP, 6 runs (100 atoms): 732 to 1,414 s each on 16 vCPUs (AMD EPYC, Intel Xeon).", "HSE06 levels in VASP, 4 runs (100 atoms): 154 to 227 s each on 16 vCPUs (AMD EPYC, Intel Xeon).", "r²SCAN optical spectrum in VASP, 4 runs (100 atoms): 423 to 670 s each on 16 vCPUs (AMD EPYC, Intel Xeon)."]}